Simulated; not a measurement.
{"material": "amorphous SiO₂/largely crystalline HfO₂ with an oxide layer of 75% Mo and 25% Dy", "family": "dipole layers between amorphous silica and largely crystalline hafnia", "design": {"dopant": "Mo", "codopant": "Dy", "share": 25}, "added_cations_1e14_per_cm2": {"Dy": 1.81, "Mo": 5.44}, "method": "Learned potentials made this structure. NEP89 quenched the two films, and PET-MAD relaxed them, and then, with every mass set to 25 u, melted the middle of the stack at 5000 K, held it at 3200 K for 4.5 ps, cooled it to 1400 K in 9 ps and then to 100 K, and relaxed it. r²SCAN in our DFT code at 500 eV (PAW, Γ point, dipole correction) then relaxed it for up to 12 steps, towards 0.12 eV/Å. Atoms tagged 0 stayed where the potentials put them, and those tagged 2 moved as one body. The undoped stacks' and crystalline oxides' values were calculated beforehand in our DFT code, with the same PAW files. A threshold shift is the vacuum step of a blank, which is the same stack with a layer of HfO₂, less this stack's. The learned potential is poor for open 4f shells, so it melted Y in place of Dy, and only the DFT relaxation tells the two apart. There Dy is trivalent, with its 4f electrons held in the core, so their levels are left out of the gap.", "check_against_measurements": "This method missed its check: for six elements, differences between mean shifts were 0.32 V off, where 0.25 was allowed and predicting no change gives 0.44. That supports a large change's direction, and not its size. The other quantities are unchecked. Measured with Dy alone, in other stacks: about −0.25 V from a 1 nm cap, of which an unknown share reached the interface (Van Elshocht et al., Journal of Vacuum Science and Technology B 27, 209, 2009). No measured shift was compared for Mo.", "limits": "There is no silicon channel, gate metal or fixed charge, and the layer was put at the interface by hand. The potentials have no explicit long-range electrostatics. PET-MAD's energies favour large dipoles more than r²SCAN's do, so it probably exaggerates differences between layers. The slab's free faces can set its gap. The melt's height is fixed by an assumed volume for each oxide, which the added thickness mostly repeats.", "note": "This is one small glass. Its step scatters from glass to glass by 0.6 to 1.2 V, depending on the layer, so only the mean of many is a prediction. A state's shares are as our DFT code divides it among the atoms, and another division would give other shares.", "caution": "Some of these results are doubtful; see the notes after them.", "zero_of_the_shifts": "The blank only adds HfO₂ to HfO₂, which should shift nothing, yet its vacuum step lies 0.26 ± 0.05 V from that of the stack with no layer, for an unknown cause. So the zero of these shifts is unsure by about that much, and those from the blank were mostly more negative than the measured ones. This layer's mean shift is negative from the blank and positive from the stack with no layer, so the calculation doesn't show which way it moves a threshold.", "threshold_shift_of_all_cells_V": {"mean": -0.153, "standard_error": 0.077, "cells": 123, "mean_from_the_stack_with_no_layer": 0.105}, "r2SCAN": {"vacuum_step_hafnia_less_silica_eV": -1.369, "slab_gap_eV": 2.546, "highest_filled_state_shares": {"O": 0.94, "Si": 0.0, "Hf": 0.02, "Dy": 0.02, "Mo": 0.01}, "lowest_empty_state_shares": {"O": 0.37, "Si": 0.0, "Hf": 0.04, "Dy": 0.0, "Mo": 0.59}, "threshold_shift_V": 0.401, "largest_force_left_eV_per_angstrom": 0.442, "dopants": {"Dy": {"effective_coordination_number": 6.21, "oxygen_bond_angstrom": 2.293, "share_of_its_oxygens_on_Si": 0.0, "share_of_its_oxygens_on_Hf": 0.45}, "Mo": {"effective_coordination_number": 3.98, "oxygen_bond_angstrom": 1.788, "share_of_its_oxygens_on_Si": 0.0, "share_of_its_oxygens_on_Hf": 0.46}}, "Si_O_Si_bridges": 48, "oxygens_on_one_Si": 0, "O_O_bonds": 0}, "structure_from_the_learned_potentials": {"cell_angstrom": [10.5, 10.5, 31.0], "elements": "O O O Si O O Si O O Si Si Si O O Si Si O Si O Si O Si Si Si O O Si O Si O O O Si Si O O Si O O Si O O Si O O O O O O O O O O Si O Si Si O O Si O O O O O O O O Si O O O O Hf Hf O O O O O O O O Hf Hf O O Hf O O O Hf O O O O Hf Hf O O O O Hf O Hf O O O Hf O Hf Hf O O O O O Hf Hf Hf O O O Hf Hf O O Hf O Hf O O O Hf O Hf O O O O Hf O Hf O Dy O Mo O O O O O O O O O O Mo O Mo O O O Mo Mo O Mo O O O O O Dy", "tags": "01101111001111000100001000001101110101111011110100001100111001111000101021211221222121121211111111222211122221221211122112212211122222112112221111111111111111111111111111111", "positions_angstrom": [[9.99, 1.163, 5.607], [6.529, 1.367, 10.858], [4.162, 8.537, 13.12], [6.334, 0.602, 7.397], [10.098, 8.259, 9.572], [7.792, 5.262, 12.629], [8.268, 3.828, 12.068], [0.423, 9.322, 11.671], [8.33, 4.993, 8.1], [7.31, 4.896, 9.364], [0.062, 1.669, 9.485], [4.161, 8.499, 9.997], [8.275, 9.731, 10.937], [0.771, 2.675, 10.516], [10.016, 8.405, 7.988], [2.273, 7.023, 7.217], [2.165, 5.665, 6.319], [7.583, 6.616, 11.782], [5.89, 4.426, 8.683], [10.462, 2.546, 6.396], [2.137, 4.033, 8.388], [7.879, 7.685, 6.174], [3.708, 4.311, 12.047], [8.198, 4.75, 6.483], [9.816, 9.944, 7.487], [5.176, 10.099, 6.845], [4.969, 8.501, 7.067], [7.59, 0.715, 6.378], [5.974, 1.982, 12.253], [7.196, 6.276, 10.219], [8.616, 7.689, 7.611], [4.83, 3.143, 12.182], [0.818, 3.906, 11.541], [9.552, 8.723, 11.022], [2.608, 6.528, 8.742], [7.917, 3.843, 10.46], [9.007, 10.452, 6.162], [2.666, 6.919, 14.918], [3.586, 4.643, 10.461], [7.691, 0.517, 10.134], [2.716, 0.048, 11.958], [3.49, 7.952, 6.622], [4.738, 7.117, 12.409], [8.958, 7.469, 11.849], [9.022, 1.405, 9.895], [6.588, 0.566, 15.528], [8.546, 9.016, 5.41], [9.893, 3.81, 12.329], [6.987, 0.029, 8.762], [0.841, 7.789, 7.266], [8.214, 6.169, 5.64], [1.482, 3.083, 6.035], [4.222, 7.163, 10.887], [4.238, 10.055, 12.334], [6.249, 7.796, 6.329], [5.566, 3.624, 7.284], [2.346, 5.144, 9.555], [6.334, 7.348, 12.487], [1.022, 0.381, 9.682], [2.477, 4.132, 6.804], [10.492, 2.224, 7.979], [7.367, 2.68, 12.816], [4.903, 9.639, 10.895], [2.602, 8.958, 9.894], [4.24, 5.636, 12.874], [5.664, 2.043, 7.597], [4.088, 3.887, 6.656], [4.992, 8.235, 8.656], [1.689, 9.943, 10.826], [6.736, 4.058, 6.236], [1.048, 5.216, 10.561], [9.41, 3.754, 6.053], [3.605, 0.417, 23.576], [9.056, 0.692, 21.554], [2.193, 5.674, 24.061], [4.438, 0.108, 17.245], [0.403, 7.777, 21.208], [8.813, 2.175, 25.541], [8.815, 9.171, 25.542], [2.486, 5.686, 21.915], [1.078, 0.424, 23.776], [6.329, 3.926, 23.776], [0.756, 9.175, 25.588], [1.416, 9.021, 20.032], [10.109, 0.424, 25.168], [5.332, 0.255, 19.865], [10.189, 5.497, 21.548], [2.194, 9.174, 24.061], [10.268, 2.114, 18.379], [8.814, 5.676, 25.543], [7.819, 0.565, 20.043], [8.757, 4.078, 21.336], [4.916, 2.142, 21.629], [0.45, 7.339, 18.706], [7.679, 5.786, 21.908], [3.04, 9.992, 15.008], [4.009, 7.402, 21.493], [6.312, 2.051, 20.123], [8.857, 7.418, 23.584], [3.564, 9.172, 25.534], [8.857, 0.42, 23.585], [0.755, 2.175, 25.589], [9.489, 8.702, 17.85], [4.891, 5.414, 21.208], [1.178, 5.895, 20.185], [6.33, 0.426, 23.776], [3.604, 3.921, 23.578], [1.076, 3.924, 23.773], [4.857, 7.424, 25.163], [7.912, 9.201, 21.942], [7.445, 9.175, 24.069], [2.192, 2.175, 24.061], [5.16, 9.117, 21.686], [6.003, 2.174, 25.589], [2.326, 2.262, 18.182], [7.641, 2.273, 21.926], [2.157, 5.246, 18.068], [4.856, 0.423, 25.161], [10.109, 3.924, 25.167], [1.196, 1.836, 20.053], [2.376, 2.015, 21.853], [1.078, 7.423, 23.775], [6.33, 7.426, 23.778], [3.549, 3.776, 21.451], [4.857, 3.924, 25.162], [6.004, 5.674, 25.59], [9.666, 4.74, 19.296], [6.729, 9.249, 20.171], [0.459, 9.975, 18.46], [7.444, 2.175, 24.068], [3.562, 2.172, 25.532], [3.564, 5.675, 25.533], [0.757, 5.673, 25.588], [10.109, 7.423, 25.167], [2.606, 9.14, 21.896], [9.024, 7.325, 21.512], [3.606, 7.42, 23.576], [1.121, 1.716, 15.849], [0.113, 8.672, 16.261], [8.854, 3.922, 23.585], [7.444, 5.675, 24.07], [6.003, 9.176, 25.589], [3.919, 0.282, 21.427], [9.046, 6.786, 16.888], [2.186, 0.08, 16.999], [4.882, 5.457, 18.22], [3.284, 3.81, 18.071], [7.712, 4.142, 17.072], [7.456, 6.11, 18.787], [10.054, 2.48, 21.132], [2.745, 7.375, 19.96], [5.317, 8.141, 15.663], [10.367, 4.466, 16.604], [4.482, 3.374, 19.51], [0.304, 0.074, 20.945], [8.521, 8.195, 19.748], [2.623, 0.258, 19.814], [5.939, 5.576, 19.562], [7.042, 4.0, 20.052], [10.301, 2.553, 16.644], [3.894, 3.635, 16.524], [6.503, 1.878, 18.04], [5.188, 0.713, 12.964], [6.186, 0.35, 17.142], [3.634, 8.354, 15.438], [7.309, 9.519, 17.913], [8.855, 5.199, 17.706], [8.914, 1.967, 15.901], [2.792, 8.366, 17.095], [2.173, 3.86, 12.485], [1.914, 3.877, 20.189], [5.684, 7.398, 20.023], [1.175, 6.818, 16.566]]}, "structure_after_r2SCAN": {"cell_angstrom": [10.5, 10.5, 31.0], "elements": "O O O Si O O Si O O Si Si Si O O Si Si O Si O Si O Si Si Si O O Si O Si O O O Si Si O O Si O O Si O O Si O O O O O O O O O O Si O Si Si O O Si O O O O O O O O Si O O O O Hf Hf O O O O O O O O Hf Hf O O Hf O O O Hf O O O O Hf Hf O O O O Hf O Hf O O O Hf O Hf Hf O O O O O Hf Hf Hf O O O Hf Hf O O Hf O Hf O O O Hf O Hf O O O O Hf O Hf O Dy O Mo O O O O O O O O O O Mo O Mo O O O Mo Mo O Mo O O O O O Dy", "tags": "01101111001111000100001000001101110101111011110100001100111001111000101021211221222121121211111111222211122221221211122112212211122222112112221111111111111111111111111111111", "positions_angstrom": [[9.99, 1.163, 5.607], [6.514, 1.402, 10.843], [4.127, 8.592, 13.092], [6.334, 0.602, 7.397], [10.078, 8.264, 9.574], [7.771, 5.284, 12.642], [8.252, 3.853, 12.077], [0.418, 9.314, 11.671], [8.33, 4.993, 8.1], [7.31, 4.896, 9.364], [0.041, 1.682, 9.488], [4.15, 8.521, 9.986], [8.27, 9.762, 10.945], [0.75, 2.678, 10.53], [10.016, 8.405, 7.988], [2.273, 7.023, 7.217], [2.165, 5.665, 6.319], [7.551, 6.63, 11.783], [5.89, 4.426, 8.683], [10.462, 2.546, 6.396], [2.137, 4.033, 8.388], [7.879, 7.685, 6.174], [3.678, 4.344, 12.064], [8.198, 4.75, 6.483], [9.816, 9.944, 7.487], [5.176, 10.099, 6.845], [4.969, 8.501, 7.067], [7.59, 0.715, 6.378], [5.962, 2.024, 12.238], [7.177, 6.276, 10.222], [8.616, 7.689, 7.611], [4.824, 3.195, 12.176], [0.795, 3.921, 11.538], [9.532, 8.736, 11.023], [2.608, 6.528, 8.742], [7.913, 3.857, 10.469], [9.007, 10.452, 6.162], [2.395, 7.329, 14.913], [3.563, 4.671, 10.478], [7.677, 0.537, 10.133], [2.696, 0.094, 11.916], [3.49, 7.952, 6.622], [4.695, 7.151, 12.409], [8.922, 7.488, 11.849], [8.999, 1.433, 9.886], [6.212, 1.695, 15.793], [8.546, 9.016, 5.41], [9.875, 3.842, 12.333], [6.987, 0.029, 8.762], [0.841, 7.789, 7.266], [8.214, 6.169, 5.64], [1.482, 3.083, 6.035], [4.197, 7.19, 10.884], [4.213, 10.109, 12.307], [6.249, 7.796, 6.329], [5.566, 3.624, 7.284], [2.33, 5.148, 9.55], [6.292, 7.353, 12.484], [0.988, 0.385, 9.677], [2.477, 4.132, 6.804], [10.492, 2.224, 7.979], [7.356, 2.697, 12.815], [4.883, 9.673, 10.876], [2.59, 8.974, 9.875], [4.151, 5.692, 12.902], [5.664, 2.043, 7.597], [4.088, 3.887, 6.656], [4.992, 8.235, 8.656], [1.667, 9.95, 10.808], [6.736, 4.058, 6.236], [1.021, 5.218, 10.541], [9.41, 3.754, 6.053], [3.714, 1.932, 23.806], [9.04, 2.189, 21.746], [2.302, 7.189, 24.291], [4.03, 1.219, 17.428], [0.479, 9.218, 21.283], [8.923, 3.69, 25.77], [8.925, 10.686, 25.772], [2.544, 7.254, 22.166], [1.187, 1.939, 24.006], [6.438, 5.44, 24.006], [0.865, 10.69, 25.818], [1.551, 10.655, 20.366], [10.218, 1.938, 25.398], [5.283, 1.733, 20.115], [10.112, 6.938, 21.305], [2.303, 10.688, 24.291], [10.225, 2.956, 18.891], [8.924, 7.19, 25.773], [7.787, 2.061, 20.214], [8.689, 5.514, 21.483], [5.005, 3.652, 21.882], [0.218, 8.08, 18.768], [7.758, 7.295, 22.129], [3.202, 10.321, 14.806], [4.051, 8.912, 21.714], [6.261, 3.516, 20.233], [8.966, 8.933, 23.813], [3.673, 10.686, 25.764], [8.966, 1.934, 23.815], [0.864, 3.69, 25.819], [9.639, 9.52, 18.041], [4.872, 6.944, 21.377], [1.361, 7.391, 20.363], [6.439, 1.941, 24.005], [3.713, 5.436, 23.808], [1.185, 5.439, 24.003], [4.966, 8.939, 25.393], [8.019, 10.699, 22.118], [7.554, 10.69, 24.298], [2.301, 3.69, 24.29], [5.223, 10.605, 21.932], [6.112, 3.689, 25.819], [1.979, 3.87, 18.371], [7.675, 3.748, 22.136], [2.245, 6.648, 18.323], [4.966, 1.938, 25.391], [10.218, 5.438, 25.397], [1.234, 3.402, 20.376], [2.467, 3.54, 22.156], [1.188, 8.938, 24.005], [6.439, 8.94, 24.008], [3.648, 5.271, 21.702], [4.966, 5.438, 25.392], [6.113, 7.188, 25.82], [8.991, 5.402, 19.351], [6.734, 10.758, 20.355], [0.665, 10.78, 18.563], [7.553, 3.69, 24.298], [3.671, 3.687, 25.761], [3.673, 7.19, 25.762], [0.866, 7.188, 25.817], [10.218, 8.938, 25.397], [2.687, 10.645, 22.169], [9.097, 8.809, 21.677], [3.715, 8.934, 23.806], [1.072, 2.458, 16.227], [0.248, 9.585, 16.365], [8.963, 5.437, 23.815], [7.554, 7.19, 24.3], [6.113, 10.691, 25.819], [3.988, 1.829, 21.711], [9.064, 7.74, 16.874], [2.035, 0.498, 16.613], [4.892, 6.778, 18.511], [3.264, 5.138, 18.278], [7.447, 5.407, 16.902], [7.53, 7.412, 18.86], [10.103, 3.982, 21.477], [2.804, 8.957, 20.12], [5.226, 8.179, 15.564], [10.34, 5.334, 16.961], [4.317, 4.582, 19.724], [0.294, 1.558, 21.137], [8.517, 9.614, 19.886], [2.649, 1.886, 20.153], [6.008, 7.147, 19.747], [6.771, 5.524, 20.418], [10.411, 3.407, 17.176], [3.898, 4.923, 16.742], [6.18, 3.249, 18.181], [5.187, 0.747, 12.937], [5.764, 1.645, 17.415], [3.598, 8.625, 15.328], [6.781, 10.842, 18.23], [8.685, 6.167, 17.727], [8.92, 2.928, 16.552], [2.834, 8.903, 16.972], [2.144, 3.882, 12.49], [1.953, 5.391, 20.522], [5.714, 8.918, 20.189], [1.001, 7.509, 16.599]]}, "notes_on_the_results": {"known_limit": "Where our DFT code holds a lanthanide's 4f shell in the core, it uses pslibrary's PAW files with an added f projector. That projector was set by agreement with VASP, so a repeat in VASP isn't wholly independent. "}, "run_times": ["melt and quench of 2 cells with the learned potential PET-MAD, 64 runs (173 atoms): 3,286 to 8,444 s each on 4 vCPUs (AMD EPYC, Intel Xeon).", "r²SCAN relaxation in our DFT code, 126 runs (173 atoms): 131 to 970 s each on 16 vCPUs (AMD EPYC, Intel Xeon).", "HSE06 single point in our DFT code, 4 runs (173 atoms): 811 to 1,374 s each on 16 vCPUs (AMD EPYC, Intel Xeon)."]}